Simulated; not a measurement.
{"step": "CH2CCC* → CH2C* + C2*", "face": "Ru(10-15)", "about": "Part of a network of reactions for the thermal atomic layer deposition of Ru on itself. The slab was cut from the crystal at rev-vdW-DF2's lattice (a = 2.711, c = 4.276 Å), and is 7.2 Å thick, with its lowest 50% of atoms held. It has narrow (0001) terraces, between steps of both close-packed sorts. In rev-vdW-DF2's tests of this slab with Cl, CO and an adatom, a finer k-mesh than the energies' moved an energy of adsorption by up to 0.01 eV (0.6%), a wider cell (where the site was the same) by 0.01 eV (0.6%), and more held layers by 0.13 eV (7.0%), where the percentages are of those energies' mean size.", "method": "Plane-wave PAW DFT in our DFT code. rev-vdW-DF2 made the structures and vibrations, from starts that learned potentials proposed, and r²SCAN+rVV10, optB88-vdW and RPBE are single points on those structures. optB88-vdW is close kin to rev-vdW-DF2, so their agreement shows little, and RPBE has no dispersion, so it binds large fragments too weakly. A star marks what is adsorbed. Each fragment is alone in its cell on a clean face, where a film that grows is crowded and rough. Energies are electronic, with no zero-point energy unless they say so. The slab is Ru80, with its lowest 40 atoms held, in a cell of 1.35 nm² by 22.5 Å, with a dipole correction. Its k-mesh is 2×2 shifted for structures and 3×3 for energies, which are extrapolated from a Gaussian smearing of 0.2 eV. Each energy had a search for lower electronic states. rev-vdW-DF2's also tested for a magnet, and the other methods have spin only where it found one. Wavenumbers are with the slab held still, so by the reduced mass the stretch of a bond to one of its atoms is too low, by up to about half where that atom is much the lighter. Reactants and products are each at their lowest found, and apart, from runs that aren't among those timed here. Atoms count as bonded within 1.22 times the sum of their covalent radii plus 0.1 Å, and hollows of different stacking aren't told apart.", "search": "The learned potential PET-MAD began 18 scans and 40 guesses with the bonds half made, and refined the lowest, which it also tried at 24 other places. Another learned potential climbed from 32 copies of the lowest tops. DFT tried 2 of the lowest paths, and a lower one may exist. Moves between sites and conformers are taken to be faster than the step. One calculator jumped between all these structures, which is the likely cause of any warning on its trajectory's energy.", "known_errors": ["Against 15 barriers of small molecules on Ru, Rh, Ir and NiAl, derived from measurements (three are those of functionals that match molecular beams, one of them RPBE), the mean absolute error was 0.41 eV (46% of the mean size) in rev-vdW-DF2, 0.50 (55%) in r²SCAN+rVV10, 0.35 (39%) in optB88-vdW and 0.16 (18%) in RPBE. On average rev-vdW-DF2 put the 7 from the gas 0.56 eV (77%) too low, the 5 splittings on the surface 0.29 eV (31%) too low and the 3 recombinations 0.28 eV (22%) too high. In rev-vdW-DF2, 29 differences between them of over 0.2 eV (0.87 on average) were 58% off, and 86% had the right sign. So rev-vdW-DF2 missed our pass mark (0.2 eV and 25%, with differences under 50% off and 85% right in sign). RPBE met it. Trends between faces are barely tested. No measured case had a halogen, a precursor or a large ligand, or was on Mo or a silicide.", "A random 162 steps were searched again on PET-MAD alone, about three times as hard and from another seed. In rev-vdW-DF2 its top was over 0.1 eV lower (about 14% of a typical barrier) in 24, and that much higher in 11. Only 10 of the lower ones were converged saddles that lead to the products, and those were at most 0.5 eV lower.", "As a test of the program alone, VASP made r²SCAN+rVV10 single points on the same structures for 1099 steps of smaller fragments without spin. Its barriers differed from our DFT code's by a mean 0.004 eV (0.6% of their mean size), and by at most 0.03."], "outcome": "The top is a saddle that was converged on DFT's forces, with a negative curvature along its mode. DFT relaxations from its two sides gave the structures before and after it. Those could stop at 0.05 eV/Å, so either may be a shelf and no true minimum.", "top_above_the_reactants_eV": {"rev-vdW-DF2": 0.93, "r²SCAN+rVV10": 0.96, "optB88-vdW": 1.05, "RPBE": 1.21, "range": "0.28 eV, 27% of their mean size (0.12 eV without RPBE)"}, "reaction_energy_eV": {"rev-vdW-DF2": -0.85, "r²SCAN+rVV10": -0.98, "optB88-vdW": -0.74, "RPBE": -0.59, "range": "0.39 eV, 49% of their mean size (0.24 eV without RPBE)", "signs": "agree"}, "rates": {"about": "By transition-state theory, at kT/h over the highest in free energy of the top and the two sides, with no tunnelling, diffusion or count of equivalent paths. Where two fragments meet, a constant is per site, and is to be multiplied by both coverages. The adsorbate's atoms vibrate harmonically on a rigid slab, with imaginary modes and those under 50 cm⁻¹ raised to that, which understates the entropy of what is loosely bound.", "°C": [200, 300, 400], "forward": {"rev-vdW-DF2_zero_point_change_to_the_top_eV": -0.13, "rev-vdW-DF2_prefactor_over_the_top_at_300_°C_per_s": "6.8e+12", "log10_rate_constant_per_s": {"rev-vdW-DF2": [4.3, 5.8, 6.9], "r²SCAN+rVV10": [3.9, 5.5, 6.7], "optB88-vdW": [3.0, 4.8, 6.0], "RPBE": [1.3, 3.3, 4.8], "range": [3.0, 2.5, 2.1], "range_without_RPBE": [1.3, 1.0, 0.9]}}, "backward": {"rev-vdW-DF2_zero_point_change_to_the_top_eV": -0.02, "rev-vdW-DF2_prefactor_over_the_top_at_300_°C_per_s": "8.4e+12", "log10_rate_constant_per_s": {"rev-vdW-DF2": [-5.9, -2.6, -0.3], "r²SCAN+rVV10": [-7.7, -4.0, -1.5], "optB88-vdW": [-6.0, -2.6, -0.3], "RPBE": [-6.1, -2.8, -0.4], "range": [1.8, 1.4, 1.2], "range_without_RPBE": [1.8, 1.4, 1.2]}}}, "in_rev-vdW-DF2": {"apart": {"CH2CCC*": "C to 3 Ru; C to 2 Ru (×2); C to 1 Ru", "CH2C*": "C to 3 Ru; C to 2 Ru", "C2*": "C to 3 Ru; C to 4 Ru"}, "along_the_path": {"before": {"eV_against_the_top_on_the_structures_mesh": -0.63, "parting_C2–C3_Å": 1.45, "bonded": "C to 4 Ru; C to 2 Ru (×3)"}, "top": {"eV_against_the_top_on_the_structures_mesh": 0.0, "parting_C2–C3_Å": 1.89, "bonded": "C to 4 Ru; C to 2 Ru (×2); C to 3 Ru"}, "after": {"eV_against_the_top_on_the_structures_mesh": -1.41, "parting_C2–C3_Å": 2.94, "bonded": "C to 3 Ru (×3); C to 2 Ru"}}, "at_the_top": {"bonds_to_the_slab_Å": {"C1–Ru(s)": [2.0, 2.14, 2.31, 2.45], "C2–Ru(s)": [2.03, 2.11], "C3–Ru(s)": [2.04, 2.06, 2.53], "C4–Ru(s)": [2.27, 2.38]}, "own_bonds_Å": {"C1–C2": 1.39, "C2–C3": 1.89, "C3–C4": 1.48, "C4–H5": 1.14, "C4–H6": 1.1}, "bader_charge_e": -1.37, "bader_charges_e": {"C1": -0.49, "C2": -0.34, "C3": -0.38, "C4": -0.24, "H5": 0.01, "H6": 0.07}, "work_function_eV": {"clean": 4.87, "with_it": 4.83}, "d_band_centre_of_the_bonded_atoms_when_clean_eV": -1.45, "largest_move_of_a_slab_atom_Å": 0.14, "wavenumbers_cm-1": "576i 163 244 270 323 344 423 446 463 485 586 932 951 1059 1200 1316 2509 2957", "structure_Å": "C1 0.00 0.00 0.29; C2 -1.34 0.37 0.28; C3 -1.44 2.26 0.24; C4 -0.32 2.74 1.07; H5 -0.41 3.85 1.31; H6 -0.16 2.23 2.04; Ru(s) -0.91 1.36 -1.53; Ru(s) -0.62 -1.34 -1.48; Ru(s) 1.31 1.65 -0.08; Ru(s) 1.64 -1.07 -0.11; Ru(s) -3.05 -0.22 -0.64; Ru(s) -1.21 4.07 -1.51; Ru(s) -3.27 2.48 -0.63; Ru(s) 1.08 4.27 -0.09"}}, "run_times": ["a search for a fragment's poses with the learned potential PET-MAD (86 atoms): 341 s on 16 vCPUs (AMD EPYC).", "a search for a step's saddles with the learned potential PET-MAD (86 atoms): 522 s on 16 vCPUs (Intel Xeon).", "rev-vdW-DF2 search for a saddle and its ends in our DFT code, with the learned potential PET-MAD choosing the steps (86 atoms): 875 s on 16 vCPUs (Intel Xeon).", "rev-vdW-DF2 relaxation of a slab in our DFT code (80 atoms): 45 s on 16 vCPUs (AMD EPYC).", "rev-vdW-DF2 single point on a slab in our DFT code, with a search for lower electronic states, 3 runs (80 to 86 atoms): 29 to 1,181 s each on 16 vCPUs (AMD EPYC, Intel Xeon).", "r²SCAN+rVV10 single point on a slab in our DFT code, with a search for lower electronic states, 2 runs (80 to 86 atoms): 156 to 287 s each on 16 vCPUs (AMD EPYC).", "optB88-vdW single point on a slab in our DFT code, with a search for lower electronic states, 2 runs (80 to 86 atoms): 54 to 122 s each on 16 vCPUs (AMD EPYC, Intel Xeon).", "RPBE single point on a slab in our DFT code, with a search for lower electronic states, 2 runs (80 to 86 atoms): 37 to 70 s each on 16 vCPUs (AMD EPYC).", "searches for saddles and their ends with a learned potential, and not DFT (86 atoms): 20 s on one shared H100.", "rev-vdW-DF2 force constants of an adsorbate by finite differences in our DFT code (86 atoms): 2,207 s on 16 vCPUs (Intel Xeon)."]}